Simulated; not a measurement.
{"formula": "Y2Pt4InGa3", "space_group": "P-4m2", "property": "electric field gradients and quadrupole couplings", "method": {"name": "r²SCAN", "program": "dft", "known_error": "These runs use's own PAW data, which differ from the ground state's."}, "notes": ["The gradients are for atoms at rest. Vzz is the tensor's principal value of largest size. A coupling is the size of eQVzz/h, for the isotope's tabulated quadrupole moment Q (Stone, IAEA, INDC(NDS)-0833, 2021). A site's number counts its element's sites in the structure's order.", "Spin–orbit coupling is left out, which can move the gradients at and beside Pt and In. In our tests it moved some heavy elements' by next to nothing, and Bi's in Bi₂Se₃ by over half."], "caution": "Some of these results are doubtful; see the notes after them.", "values": {"sites": {"Y": {"Vzz_1e21_V_per_m2": 5.32, "asymmetry": 0.05}, "Pt1": {"Vzz_1e21_V_per_m2": 5.25, "asymmetry": 0.0, "Vzz_axis": "along c"}, "Pt2": {"Vzz_1e21_V_per_m2": 5.1, "asymmetry": 0.0, "Vzz_axis": "along c"}, "Pt3": {"Vzz_1e21_V_per_m2": -11.9, "asymmetry": 0.1, "Vzz_axis": "along c (towards a neighbouring Ga)"}, "In": {"Vzz_1e21_V_per_m2": -9.18, "asymmetry": 0.0, "isotope": "115In", "quadrupole_coupling_size_MHz": 171, "highest_NQR_line_MHz": 28.6}, "Ga1": {"Vzz_1e21_V_per_m2": -3.62, "asymmetry": 0.0, "isotope": "69Ga", "quadrupole_coupling_size_MHz": 14.9, "highest_NQR_line_MHz": 7.47}, "Ga2": {"Vzz_1e21_V_per_m2": -5.86, "asymmetry": 0.01, "isotope": "69Ga", "quadrupole_coupling_size_MHz": 24.2, "highest_NQR_line_MHz": 12.1}}}, "structure": {"cell": {"a": 4.1, "c": 11.276}, "sites": [["Y", "2g", 0, 0.5, 0.2449], ["Pt", "1a", 0, 0, 0], ["Pt", "1b", 0.5, 0.5, 0], ["Pt", "2g", 0, 0.5, 0.6552], ["In", "1c", 0.5, 0.5, 0.5], ["Ga", "1d", 0, 0, 0.5], ["Ga", "2g", 0, 0.5, 0.8708]], "relaxed_in": "r²SCAN", "starting_structure": "a calculated one from the Alexandria database"}, "ground_state": {"method": "r²SCAN", "program": "dft", "energy_above_hull_meV_per_atom": 54, "magnetic_order": "none"}, "notes_on_the_results": {"notes": ["At Pt1, a coarser mesh of k-points changes the gradient by 5%.", "By Löwdin's projections in the DFT code, Pt1's d orbitals hold 8.98 electrons, and dxy + dx²−y² − (dxz + dyz)/2 − dz² is −0.06, with z along the axis of Vzz; Pt2's d orbitals hold 8.98 electrons, and dxy + dx²−y² − (dxz + dyz)/2 − dz² is −0.06, with z along the axis of Vzz; Pt3's d orbitals hold 9.05 electrons, and dxy + dx²−y² − (dxz + dyz)/2 − dz² is +0.05, with z along the axis of Vzz. These counts move charge from anions to cations, so they compare only between sites with like neighbours, and to about 0.03 electron. A positive imbalance makes Vzz more positive, but uneven p orbitals, which aren't counted, often outweigh it.", "The gradient at Pt1, Pt2 and Pt3 is what is left of large parts that cancel.", "At Y, In, Ga1 and Ga2, a coarser mesh of k-points may change the gradient by up to a quarter, or by 0.04 × 10²¹ V/m² where it is small.", "We haven't compared a gradient at Pt1, Pt2 and Pt3 with measurement, so the known error doesn't cover it."]}, "run_times": {"this_property": ["r²SCAN single point with electric field gradients (10 atoms, 1,960 k-points): 95 s on 4 vCPUs (Intel Xeon).", "r²SCAN single point with electric field gradients on a coarser k-mesh as a check (10 atoms, 968 k-points): 1.7 min on 4 vCPUs (Intel Xeon).", "r²SCAN single point (10 atoms, 432 k-points): 47 s on 4 vCPUs (AMD EPYC).", "Together these used 16 vCPU-minutes."]}}